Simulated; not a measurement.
{"formula": "Mg3Ni2Ir3B", "space_group": "P-62m", "property": "optical response and colour of a metal", "method": {"name": "r²SCAN", "program": "dft", "known_error": "In our tests on 21 metals, its reflectance near 633 nm missed the measured one by 4 percentage points in the median, but by 19 to 28 in copper, TiN and AuAl₂, and in an earlier test by 38 in VN."}, "notes": ["The spectrum is that of independent particles, without local fields or spin–orbit coupling. The free electrons' damping isn't calculated, but taken as 0.1 eV. The transitions between bands are smeared by 0.1 eV, and their lifetimes, which would smooth peaks and dips, are left out.", "A reflectance is a flat surface's at normal incidence, and the colour is that of its mirror reflection in daylight. They and ε are means over polarisations. The film is free-standing and has that mean ε, and the sunlight is AM1.5G. The sphere is far smaller than the wavelength, and a value for a range is a mean over photon energy.", "These are the figures of the magnetic order that is given, and can change much with that order. The plasma energy and colour can be far off if the moments are false.", "The lowest plasmon is taken as the first energy at which ε₁ rises through zero with an ε₂ under 2, or under 5 if that zero is sharp. The strongest peak of energy loss can lie far higher. Over 8 eV ε₁ often grazes zero, so the plasmon can be many eV wide, and another zero could have counted. Its energy hasn't been tested against measurement.", "The remaining notes are on the crystal's structure and ground state.", "r²SCAN can give a metal moments that are too large, or that the real one lacks, and can choose the wrong order."], "caution": "The crystal's structure or ground state is in some doubt; see the notes after the results.", "values": {"unscreened_plasma_energy_of_free_electrons_eV": 4.12, "least_unscreened_plasma_energy_over_polarisations_eV": 3.22, "polarisation_of_plasmon_and_onset": "along c", "lowest_plasmon_eV": 19.14, "interband_onset_eV": null, "reflectance_percent": {"450 nm": 52, "550 nm": 54, "633 nm": 55, "650 nm": 54}, "permittivity_at_633_nm": {"ε1": -0.16, "ε2": 21}, "interband_ε2": {"0.5 eV": 76, "0.75 eV": 55, "1 eV": 37, "1.25 eV": 22, "1.5 eV": 17, "2 eV": 20, "3 eV": 12, "5 eV": 8.4}, "plasmonic_quality_−ε1/ε2_at_633_nm": 0.01, "colour_CIELAB": {"L*": 78, "a*": 0, "b*": 2, "C*": 2}, "sunlight_absorbed_by_an_opaque_piece_percent": 40, "daylight_through_a_10_nm_film_percent": 24, "width_of_hyperbolic_range_eV": 0.0, "absorption_of_a_small_sphere_in_water_um2_per_um3": {"400 to 700 nm": 16, "700 to 1350 nm": 6.4}, "mean_interband_ε2_from_800_to_2500_nm": 39}, "structure": {"cell": {"a": 6.761, "c": 2.958}, "sites": [["Mg", "3f", 0.3927, 0, 0], ["Ni", "2d", "1/3", "2/3", 0.5], ["Ir", "3g", 0.7543, 0, 0.5], ["B", "1a", 0, 0, 0]], "relaxed_in": "r²SCAN", "starting_structure": "a calculated one from the Alexandria database"}, "ground_state": {"method": "r²SCAN", "program": "dft", "energy_above_hull_meV_per_atom": 110, "magnetic_order": "ferromagnetic", "kind_of_order_is_decided_in_this_method": false}, "notes_on_the_results": {"notes": ["The free electrons' plasma energy is 4.12 eV (3.2 across c and 5.5 along c). The plasmon is given for light polarised along c, where the crystal conducts best. That polarisation's ε₁ first rises through zero at 1.48 eV, but with an ε₂ of 11 that is too damped to count as a plasmon. The lowest zero that is sharp, or has little loss, is the plasmon at 19.14 eV.", "For light polarised along c, the ε₂ of the transitions between bands is already over 1 at 0.3 eV, the lowest energy that is looked at, so no onset is given. A clear window, in which it stays under 1 just above the plasmon, is looked for only where the plasmon lies under 5 eV.", "At 633 nm, by axis, ε is −2.7 + 21i across c and 5.0 + 20i along c. Depending on the polarisation, it reflects 57% across c and 50% along c, a contrast of 7 points.", "The absorption of a small sphere of it in water has no strong, clear peak between 0.5 and 5 eV, but rises to 60 μm² per μm³ by 5 eV. The sphere's plasmon needs ε₁ near −3.5 and a small ε₂.", "From 3.32 eV to 4.88 eV, ε₁ is negative for one polarisation and positive for another, and that is the widest of several such stretches. But to count as hyperbolic it has to be larger in size than ε₂ in both, and no such range is 0.05 eV wide. Within that stretch it comes nearest at 3.51 eV, where ε is −1.8 + 10i across c and 1.6 + 8.8i along c.", "The remaining notes are on the crystal's structure and ground state.", "The magnetic order is undecided, since the lowest states are too close to rank with confidence."]}, "run_times": {"this_property": ["r²SCAN single point with independent-particle optics (9 atoms, 1,088 k-points, 126 bands, k·p interpolation between the k-points, spin-polarised): 4.9 min on 4 vCPUs (Intel Xeon)."]}}